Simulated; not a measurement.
{"formula": "Cd2TeSe", "space_group": "I-42d", "property": "band gap under pressure", "method": {"name": "r²SCAN+rVV10, from cells of slightly less and more volume with the shape and atoms relaxed, at 0 K", "program": "dft", "known_error": "In our tests of r²SCAN on nine mostly stiff crystals without moments, the gap's dE/d ln V was on average 1.0 eV from the measured one and its dE/dP 7 meV per GPa, though a soft crystal's error per GPa can be many times that."}, "notes": ["The slopes leave out spin–orbit coupling, which can change them.", "The remaining notes are on the crystal's structure and ground state.", "Without spin–orbit coupling, a narrow gap in r²SCAN+rVV10 of a compound of Sb, Te, Hg or Tl can be too wide as well as too narrow.", "With spin–orbit coupling a gap in r²SCAN+rVV10 is usually too narrow, so it needn't be nearer the real one than the gap without."], "structure": {"cell": {"a": 6.308, "c": 12.609}, "sites": [["Cd", "8d", 0.2721, 0.25, 0.125], ["Te", "4a", 0, 0, 0], ["Se", "4b", 0, 0, 0.5]], "relaxed_in": "r²SCAN+rVV10", "starting_structure": "a calculated one from the Alexandria database"}, "values": {"gap_slope_with_pressure_meV_per_GPa": 56.4, "gap_slope_with_log_volume_eV": -2.71, "least_direct_gap_slope_with_log_volume_eV": -2.71, "hydrostatic_bulk_modulus_GPa": 48.1}, "ground_state": {"method": "r²SCAN+rVV10", "program": "dft", "energy_above_hull_meV_per_atom": 7, "band_gap_eV": 1.04, "band_gap_with_spin_orbit_eV": 0.85, "magnetic_order": "none"}, "notes_on_the_results": {"notes": ["With 2% less and more volume (steps of 0.02 in ln V), and the shape and atoms relaxed, the pressure changes by +1.01 and −0.92 GPa, which is a bulk modulus of 48.1 GPa. Each 1% of volume changes a by 0.34% and c by 0.32%.", "The r²SCAN+rVV10 gap changes by +55 meV when squeezed and by −54 meV when stretched, so dE/d ln V is −2.71 eV and dE/dP is 56.4 meV per GPa.", "The gap stays direct, so the least direct gap has nearly the same slope."]}, "run_times": {"this_property": ["r²SCAN+rVV10 relaxation in a fixed cell, 5 runs (8 atoms, 147 k-points): from 6 s (1 step) to 11 s (2 steps) on 16 vCPUs (AMD EPYC), summing to 42 s.", "r²SCAN+rVV10 single point with band energies, 3 runs (8 atoms, bands at 31 k-points): from 16 s (36 k-points) to 20 s (5×5×5 k-mesh) on 4 vCPUs (AMD EPYC), summing to 53 s.", "Together these used 15 vCPU-minutes."]}}